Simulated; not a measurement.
{"material": "amorphous SiO₂/largely crystalline HfO₂ with an oxide layer of 75% B and 25% Sm", "family": "dipole layers between amorphous silica and largely crystalline hafnia", "design": {"dopant": "Sm", "codopant": "B", "share": 75}, "added_cations_1e14_per_cm2": {"B": 5.44, "Sm": 1.81}, "method": "Learned potentials made this structure. NEP89 quenched the two films, and PET-MAD relaxed them, and then, with every mass set to 25 u, melted the middle of the stack at 5000 K, held it at 3200 K for 4.5 ps, cooled it to 1400 K in 9 ps and then to 100 K, and relaxed it. r²SCAN in our DFT code at 500 eV (PAW, Γ point, dipole correction) then relaxed it for up to 12 steps, towards 0.12 eV/Å. Atoms tagged 0 stayed where the potentials put them, and those tagged 2 moved as one body. The undoped stacks' and crystalline oxides' values were calculated beforehand in our DFT code, with the same PAW files. A threshold shift is the vacuum step of a blank, which is the same stack with a layer of HfO₂, less this stack's. The learned potential is poor for open 4f shells, so it melted Y in place of Sm, and only the DFT relaxation tells the two apart. There Sm is trivalent, with its 4f electrons held in the core, so their levels are left out of the gap.", "check_against_measurements": "This method missed its check: for six elements, differences between mean shifts were 0.32 V off, where 0.25 was allowed and predicting no change gives 0.44. That supports a large change's direction, and not its size. The other quantities are unchecked. No measured shift was compared for B. No measured shift was compared for Sm.", "limits": "There is no silicon channel, gate metal or fixed charge, and the layer was put at the interface by hand. The potentials have no explicit long-range electrostatics. PET-MAD's energies favour large dipoles more than r²SCAN's do, so it probably exaggerates differences between layers. The slab's free faces can set its gap. The melt's height is fixed by an assumed volume for each oxide, which the added thickness mostly repeats.", "note": "This is one small glass. Its step scatters from glass to glass by 0.6 to 1.2 V, depending on the layer, so only the mean of many is a prediction. A state's shares are as our DFT code divides it among the atoms, and another division would give other shares.", "caution": "Some of these results are doubtful; see the notes after them.", "zero_of_the_shifts": "The blank only adds HfO₂ to HfO₂, which should shift nothing, yet its vacuum step lies 0.26 ± 0.05 V from that of the stack with no layer, for an unknown cause. So the zero of these shifts is unsure by about that much, and those from the blank were mostly more negative than the measured ones. This layer's mean shift is negative from the blank and positive from the stack with no layer, so the calculation doesn't show which way it moves a threshold.", "threshold_shift_of_all_cells_V": {"mean": -0.208, "standard_error": 0.078, "cells": 127, "mean_from_the_stack_with_no_layer": 0.052}, "r2SCAN": {"vacuum_step_hafnia_less_silica_eV": -0.923, "slab_gap_eV": 4.571, "highest_filled_state_shares": {"Si": 0.0, "O": 0.95, "Hf": 0.05, "Sm": 0.0, "B": 0.0}, "lowest_empty_state_shares": {"Si": 0.0, "O": 0.41, "Hf": 0.55, "Sm": 0.03, "B": 0.0}, "threshold_shift_V": -0.86, "largest_force_left_eV_per_angstrom": 1.343, "dopants": {"B": {"effective_coordination_number": 2.79, "oxygen_bond_angstrom": 1.348, "share_of_its_oxygens_on_Si": 0.43, "share_of_its_oxygens_on_Hf": 0.21}, "Sm": {"effective_coordination_number": 5.12, "oxygen_bond_angstrom": 2.332, "share_of_its_oxygens_on_Si": 0.23, "share_of_its_oxygens_on_Hf": 0.54}}, "Si_O_Si_bridges": 44, "oxygens_on_one_Si": 8, "O_O_bonds": 0}, "structure_from_the_learned_potentials": {"cell_angstrom": [10.5, 10.5, 29.0], "elements": "Si Si Si O O Si O Si O O O O O Si O Si O Si O O O Si O O Si O O O O O Si Si Si O Si Si O Si O O O O Si O Si O O O O O Si Si O O O Si Si O O O Si O O Si O O O O O O O O O O Hf O Hf Hf Hf O O Hf O O O O O O Hf Hf O Hf Hf O O Hf Hf O O Hf Hf Hf O O O Hf O Hf O Hf Hf O O O O O Hf O O Hf O O O O O O O O O O Hf O O O O O Hf O O Hf O O O Hf Sm O O Sm O O O B O O O B B B O B O O O B", "tags": "01111111100001010101110111110010001100111110011111000000000100001001011121112222112112211221212212122121211122121112112211112121121122212122222111111111111111111111", "positions_angstrom": [[6.223, 4.49, 6.566], [6.39, 4.121, 9.703], [8.625, 2.312, 10.478], [4.536, 5.114, 16.394], [9.329, 6.811, 12.682], [1.822, 4.684, 10.805], [1.12, 4.864, 9.338], [0.33, 6.566, 12.242], [0.647, 5.019, 11.895], [4.187, 0.811, 5.916], [7.568, 8.087, 6.017], [6.368, 3.982, 8.094], [7.666, 4.291, 5.818], [6.603, 6.084, 14.471], [9.73, 7.758, 7.498], [4.025, 2.7, 11.043], [4.166, 2.169, 8.11], [7.78, 0.203, 12.196], [9.373, 4.705, 7.753], [8.909, 1.335, 11.757], [2.481, 3.203, 10.916], [2.962, 9.42, 12.755], [4.89, 8.663, 6.371], [1.023, 5.015, 16.152], [8.033, 7.702, 12.345], [7.166, 5.533, 9.801], [7.739, 7.806, 10.76], [6.978, 10.453, 10.793], [3.679, 10.112, 8.209], [10.27, 10.38, 7.226], [7.487, 0.141, 9.258], [9.988, 9.17, 8.24], [6.169, 7.696, 6.826], [6.127, 0.39, 8.391], [6.67, 7.057, 9.836], [3.782, 7.138, 11.01], [9.416, 6.224, 5.469], [9.2, 7.764, 5.964], [9.796, 3.343, 10.139], [2.992, 5.748, 11.191], [0.611, 7.527, 10.964], [2.326, 8.902, 14.183], [1.598, 8.623, 10.284], [8.571, 9.499, 8.917], [10.389, 3.931, 8.765], [5.261, 6.903, 10.556], [8.41, 1.463, 9.12], [7.246, 3.121, 10.654], [2.995, 7.949, 9.857], [8.3, 9.269, 12.768], [9.216, 4.729, 6.122], [3.746, 9.859, 6.589], [6.428, 7.874, 8.45], [5.076, 3.48, 5.961], [2.205, 9.547, 6.048], [0.645, 10.102, 5.893], [0.906, 2.618, 6.223], [0.977, 9.071, 8.86], [0.717, 1.18, 5.421], [4.912, 3.865, 10.324], [3.995, 2.358, 6.49], [5.842, 6.102, 6.528], [2.51, 2.918, 6.097], [4.596, 0.791, 8.872], [4.307, 1.202, 10.399], [0.59, 2.769, 7.843], [10.373, 3.712, 5.546], [1.921, 9.693, 11.504], [10.183, 8.895, 5.198], [5.273, 5.112, 14.146], [3.759, 0.247, 13.145], [7.422, 2.094, 15.233], [9.688, 4.72, 21.98], [4.443, 0.879, 20.182], [7.86, 4.884, 18.514], [5.118, 1.569, 14.636], [0.939, 0.585, 22.273], [6.188, 8.493, 23.37], [2.684, 3.246, 23.372], [6.188, 9.967, 21.981], [9.594, 8.917, 18.089], [9.623, 2.273, 19.61], [6.187, 1.994, 21.788], [4.414, 3.318, 19.937], [3.153, 8.724, 17.889], [4.436, 1.95, 23.745], [0.938, 1.955, 23.746], [2.688, 0.758, 18.274], [6.183, 2.26, 19.675], [9.687, 3.248, 23.373], [2.689, 9.97, 21.987], [9.726, 7.504, 19.617], [6.184, 3.245, 23.372], [9.653, 6.067, 18.227], [0.938, 7.203, 23.746], [9.691, 8.498, 23.374], [4.462, 10.131, 18.605], [2.688, 1.997, 21.787], [6.211, 3.667, 18.162], [4.437, 0.583, 22.272], [4.435, 5.831, 22.266], [7.889, 10.07, 18.52], [6.191, 7.243, 21.783], [4.435, 6.085, 20.114], [7.933, 1.95, 23.744], [0.809, 10.188, 18.328], [6.88, 6.836, 13.037], [2.62, 2.25, 19.637], [7.938, 7.2, 23.739], [0.937, 5.836, 22.27], [6.174, 7.514, 19.718], [0.934, 4.397, 23.799], [0.792, 3.412, 19.656], [6.176, 0.842, 18.219], [2.697, 3.622, 18.111], [4.436, 4.391, 23.794], [0.999, 4.935, 18.256], [0.986, 6.141, 20.053], [9.694, 1.999, 21.789], [2.688, 8.495, 23.372], [4.465, 8.677, 20.054], [6.115, 6.202, 18.184], [6.144, 7.323, 15.385], [7.962, 3.43, 19.95], [7.936, 4.392, 23.795], [7.903, 6.133, 20.13], [9.69, 9.97, 21.986], [7.904, 8.646, 19.925], [7.932, 0.85, 20.121], [6.187, 4.717, 21.98], [2.744, 7.503, 19.648], [1.036, 8.654, 19.657], [4.439, 7.198, 23.739], [2.686, 7.247, 21.786], [9.698, 7.249, 21.786], [0.845, 0.884, 20.066], [7.936, 5.832, 22.268], [6.089, 8.863, 18.036], [2.684, 4.719, 21.984], [7.937, 0.581, 22.273], [4.44, 9.64, 23.797], [7.936, 9.642, 23.798], [0.94, 9.645, 23.802], [4.428, 4.721, 18.46], [4.56, 7.357, 16.661], [7.819, 5.184, 15.06], [2.763, 6.14, 18.156], [8.999, 3.459, 15.532], [9.346, 3.608, 17.739], [6.816, 0.854, 13.276], [0.913, 10.405, 16.236], [2.094, 5.418, 15.45], [3.829, 8.108, 12.319], [2.964, 4.634, 14.732], [9.581, 0.885, 18.137], [2.001, 7.592, 14.386], [4.412, 1.416, 13.456], [4.299, 4.879, 15.059], [2.493, 6.857, 15.451], [0.501, 0.91, 15.59], [4.37, 2.486, 12.606], [0.082, 1.924, 14.987], [1.219, 6.91, 13.534], [6.5, 1.544, 14.45]]}, "structure_after_r2SCAN": {"cell_angstrom": [10.5, 10.5, 29.0], "elements": "Si Si Si O O Si O Si O O O O O Si O Si O Si O O O Si O O Si O O O O O Si Si Si O Si Si O Si O O O O Si O Si O O O O O Si Si O O O Si Si O O O Si O O Si O O O O O O O O O O Hf O Hf Hf Hf O O Hf O O O O O O Hf Hf O Hf Hf O O Hf Hf O O Hf Hf Hf O O O Hf O Hf O Hf Hf O O O O O Hf O O Hf O O O O O O O O O O Hf O O O O O Hf O O Hf O O O Hf Sm O O Sm O O O B O O O B B B O B O O O B", "tags": "01111111100001010101110111110010001100111110011111000000000100001001011121112222112112211221212212122121211122121112112211112121121122212122222111111111111111111111", "positions_angstrom": [[6.223, 4.49, 6.566], [6.368, 4.129, 9.7], [8.614, 2.327, 10.465], [3.675, 6.288, 16.45], [9.096, 6.771, 12.677], [1.754, 4.709, 10.868], [1.11, 4.867, 9.369], [0.097, 6.65, 12.148], [0.543, 5.12, 11.904], [4.187, 0.811, 5.916], [7.568, 8.087, 6.017], [6.368, 3.982, 8.094], [7.666, 4.291, 5.818], [5.904, 6.823, 14.782], [9.73, 7.758, 7.498], [3.986, 2.741, 11.018], [4.166, 2.169, 8.11], [7.787, 0.295, 12.243], [9.373, 4.705, 7.753], [8.953, 1.344, 11.72], [2.43, 3.229, 10.974], [2.87, 9.522, 12.673], [4.89, 8.663, 6.371], [0.101, 5.661, 16.151], [7.843, 7.794, 12.486], [7.1, 5.562, 9.848], [7.498, 7.857, 10.908], [6.975, 10.527, 10.833], [3.679, 10.112, 8.209], [10.27, 10.38, 7.226], [7.486, 0.149, 9.277], [9.988, 9.17, 8.24], [6.169, 7.696, 6.826], [6.127, 0.39, 8.391], [6.568, 7.075, 9.865], [3.684, 7.135, 11.085], [9.416, 6.224, 5.469], [9.2, 7.764, 5.964], [9.779, 3.362, 10.134], [2.932, 5.736, 11.326], [0.316, 7.55, 10.816], [2.168, 9.2, 14.139], [1.464, 8.577, 10.291], [8.571, 9.499, 8.917], [10.389, 3.931, 8.765], [5.134, 6.915, 10.534], [8.398, 1.475, 9.111], [7.225, 3.127, 10.649], [2.842, 7.855, 9.92], [8.264, 9.345, 12.826], [9.216, 4.729, 6.122], [3.746, 9.859, 6.589], [6.428, 7.874, 8.45], [5.076, 3.48, 5.961], [2.205, 9.547, 6.048], [0.645, 10.102, 5.893], [0.906, 2.618, 6.223], [0.977, 9.071, 8.86], [0.717, 1.18, 5.421], [4.872, 3.894, 10.286], [3.995, 2.358, 6.49], [5.842, 6.102, 6.528], [2.51, 2.918, 6.097], [4.596, 0.791, 8.872], [4.268, 1.236, 10.385], [0.59, 2.769, 7.843], [10.373, 3.712, 5.546], [1.782, 9.685, 11.465], [10.183, 8.895, 5.198], [4.591, 5.835, 14.379], [3.678, 0.348, 12.98], [7.108, 2.525, 15.286], [8.734, 6.017, 21.938], [3.477, 2.152, 20.129], [6.922, 6.16, 18.344], [5.042, 1.499, 14.566], [-0.015, 1.882, 22.231], [5.234, 9.79, 23.328], [1.73, 4.544, 23.33], [5.234, 11.264, 21.939], [8.647, 10.21, 18.045], [8.704, 3.539, 19.6], [5.234, 3.292, 21.745], [3.486, 4.596, 19.972], [2.23, 9.95, 17.84], [3.482, 3.247, 23.703], [-0.016, 3.252, 23.703], [1.745, 2.008, 18.214], [5.262, 3.549, 19.642], [8.734, 4.546, 23.33], [1.735, 11.267, 21.944], [8.762, 8.764, 19.551], [5.231, 4.542, 23.33], [8.754, 7.355, 18.131], [-0.016, 8.5, 23.704], [8.737, 9.795, 23.332], [3.522, 11.388, 18.561], [1.734, 3.294, 21.745], [5.242, 4.936, 18.16], [3.484, 1.88, 22.23], [3.482, 7.129, 22.224], [6.95, 11.366, 18.426], [5.237, 8.54, 21.741], [3.495, 7.391, 20.09], [6.98, 3.247, 23.701], [-0.116, 11.435, 18.277], [6.68, 7.12, 13.371], [1.71, 3.486, 19.623], [6.985, 8.497, 23.697], [-0.017, 7.134, 22.227], [5.243, 8.802, 19.662], [-0.02, 5.694, 23.757], [-0.09, 4.677, 19.756], [5.228, 2.124, 18.194], [1.781, 4.864, 18.142], [3.482, 5.688, 23.751], [0.028, 6.119, 18.323], [0.006, 7.417, 20.03], [8.74, 3.296, 21.747], [1.735, 9.793, 23.33], [3.527, 9.967, 20.009], [5.154, 7.491, 18.138], [5.401, 8.233, 15.278], [7.031, 4.706, 19.846], [6.982, 5.69, 23.753], [6.968, 7.419, 20.02], [8.736, 11.267, 21.943], [6.948, 9.952, 19.846], [7.032, 2.129, 20.05], [5.233, 6.014, 21.938], [1.799, 8.77, 19.592], [0.089, 9.918, 19.594], [3.485, 8.495, 23.697], [1.733, 8.544, 21.743], [8.745, 8.546, 21.744], [-0.099, 2.132, 20.017], [6.983, 7.129, 22.226], [5.15, 10.137, 17.942], [1.731, 6.016, 21.942], [6.984, 1.879, 22.23], [3.486, 10.937, 23.755], [6.983, 10.939, 23.756], [-0.014, 10.942, 23.76], [3.482, 5.994, 18.516], [3.667, 8.594, 16.481], [6.91, 6.023, 15.76], [1.791, 7.36, 18.152], [8.406, 4.262, 15.765], [8.605, 4.863, 17.888], [6.988, 1.049, 13.387], [0.129, 11.401, 16.15], [1.248, 6.032, 15.56], [3.738, 8.186, 12.336], [2.238, 5.281, 14.944], [8.699, 2.217, 18.004], [1.502, 8.009, 14.286], [4.375, 1.458, 13.373], [3.532, 5.738, 15.229], [1.514, 7.464, 15.504], [-0.118, 1.902, 15.419], [4.416, 2.561, 12.57], [-0.431, 2.944, 14.81], [1.008, 7.345, 13.254], [6.421, 1.737, 14.464]]}, "notes_on_the_results": {"known_limit": "Where our DFT code holds a lanthanide's 4f shell in the core, it uses pslibrary's PAW files with an added f projector. That projector was set by agreement with VASP, so a repeat in VASP isn't wholly independent. "}, "run_times": ["melt and quench of 2 cells with the learned potential PET-MAD, 64 runs (164 atoms): 2,184 to 7,458 s each on 4 vCPUs (AMD EPYC, Intel Xeon).", "r²SCAN relaxation in our DFT code, 128 runs (164 atoms): 127 to 865 s each on 16 vCPUs (AMD EPYC, Intel Xeon).", "HSE06 single point in our DFT code, 4 runs (164 atoms): 640 to 742 s each on 16 vCPUs (AMD EPYC, Intel Xeon)."]}